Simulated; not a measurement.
{"formula": "Cr", "space_group": "Im-3m", "property": "sound speeds, the Debye temperature, and rough estimates of the thermal conductivity", "method": {"name": "Christoffel's equation for sound, starting from the crystal as relaxed in r²SCAN+D3", "program": "dft", "run_in": "r²SCAN+D3", "by_quantity": ["Debye temperature, longitudinal speed of sound, transverse speed of sound: r²SCAN+D3, from the elastic constants"], "in_general": "The elastic constants, from strained cells in the ground state's own method, give the speeds and the Debye temperature. Cahill's model gives the conductivity of a glass, and Slack's formula a rough one for the crystal, with no scattering calculated and the anharmonicity guessed from Poisson's ratio. In our test on 51 measured crystals, with r²SCAN's elastic constants, Slack's was typically off by a factor of 2.6, either way. The ground state's own program gives the stresses. Our own scripts fit the elastic constants to them, and apply the published formulas."}, "structure": {"cell": {"a": 2.938}, "sites": [["Cr", "2a", 0, 0, 0]], "relaxed_in": "r²SCAN+D3", "starting_structure": "a measured one from the Crystallography Open Database"}, "values": {"longitudinal_sound_speed_of_a_polycrystal_in_km/s": 6.45, "shear_sound_speed_of_a_polycrystal_in_km/s": 4.33, "Debye_mean_of_the_sound_speeds_in_km/s": 4.72, "highest_sound_speed_in_any_direction_in_km/s": 6.9, "lowest_sound_speed_in_any_direction_in_km/s": 4.04, "acoustic_impedance_of_a_polycrystal_in_MRayl": 44.0, "Debye_temperature_from_the_elastic_constants_in_K": 602, "least_lattice_thermal_conductivity_at_300_K_by_Cahill's_model_in_W/(m_K)": 1.27, "lattice_thermal_conductivity_at_300_K_by_Slack's_formula_in_W/(m_K)": null}, "notes_on_the_results": {"notes": ["Sound, from the elastic constants by the DFT code's r²SCAN+D3: in a polycrystal 6.45 km/s lengthwise and 4.33 in shear, from a bulk modulus of 113 GPa, a shear modulus of 128 GPa and a density of 6.81 g/cm³. Its acoustic impedance is 44.0 MRayl.", "The three waves' speeds in km/s are 6.90, 4.04 and 4.04 along a. Over all directions they range from 4.04 to 6.90.", "Debye temperature: 602 K, from a mean speed of 4.72 km/s, which is over the single crystal's directions and weights the slowest waves most.", "Cahill's model gives 1.27 W/(m K) at 300 K for the conductivity that its lattice would have as a glass, which is roughly the least that it could have.", "In r²SCAN+D3 it is a metal, whose electrons carry and scatter heat, so Slack's estimate is left out."]}, "run_times": {"this_calculation": ["r²SCAN+D3 relaxation in a fixed cell for the elastic constants, 3 runs (2 atoms, 28×28×28 k-mesh, spin-polarised, 1 step): 6 to 28 s each on 16 vCPUs (AMD EPYC), summing to 62 s."]}}